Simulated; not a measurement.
{"material": "amorphous SiO₂/largely crystalline HfO₂ with an oxide layer of 50% Mg and 50% U", "family": "dipole layers between amorphous silica and largely crystalline hafnia", "design": {"dopant": "U", "codopant": "Mg", "share": 50}, "added_cations_1e14_per_cm2": {"Mg": 3.63, "U": 3.63}, "method": "Learned potentials made this structure. NEP89 quenched the two films, and PET-MAD relaxed them, and then, with every mass set to 25 u, melted the middle of the stack at 5000 K, held it at 3200 K for 4.5 ps, cooled it to 1400 K in 9 ps and then to 100 K, and relaxed it. r²SCAN at 500 eV (PAW, Γ point, dipole correction) then relaxed it for up to 12 steps, towards 0.12 eV/Å. Atoms tagged 0 stayed where the potentials put them, and those tagged 2 moved as one body. The undoped stacks' and crystalline oxides' values were calculated beforehand in the DFT code, with the same PAW files. A threshold shift is the vacuum step of a blank, which is the same stack with a layer of HfO₂, less this stack's.", "check_against_measurements": "This method missed its check: for six elements, differences between mean shifts were 0.32 V off, where 0.25 was allowed and predicting no change gives 0.44. That supports a large change's direction, and not its size. The other quantities are unchecked. No measured shift was compared for U.", "limits": "There is no silicon channel, gate metal or fixed charge, and the layer was put at the interface by hand. The potentials have no explicit long-range electrostatics. PET-MAD's energies favour large dipoles more than r²SCAN's do, so it probably exaggerates differences between layers. The slab's free faces can set its gap. The melt's height is fixed by an assumed volume for each oxide, which the added thickness mostly repeats.", "note": "This is one small glass. Its step scatters from glass to glass by 0.6 to 1.2 V, depending on the layer, so only the mean of many is a prediction. A state's shares are as the DFT code divides it among the atoms, and another division would give other shares.", "zero_of_the_shifts": "The blank only adds HfO₂ to HfO₂, which should shift nothing, yet its vacuum step lies 0.26 ± 0.05 V from that of the stack with no layer, for an unknown cause. So the zero of these shifts is unsure by about that much, and those from the blank were mostly more negative than the measured ones.", "threshold_shift_of_all_cells_V": {"mean": -0.366, "standard_error": 0.068, "cells": 126, "mean_from_the_stack_with_no_layer": -0.092}, "r2SCAN": {"vacuum_step_hafnia_less_silica_eV": -0.969, "slab_gap_eV": 1.397, "highest_filled_state_shares": {"O": 0.95, "Si": 0.0, "Hf": 0.05, "Mg": 0.0, "U": 0.0}, "lowest_empty_state_shares": {"O": 0.1, "Si": 0.0, "Hf": 0.0, "Mg": 0.0, "U": 0.9}, "threshold_shift_V": -0.936, "largest_force_left_eV_per_angstrom": 1.791, "dopants": {"Mg": {"effective_coordination_number": 4.66, "oxygen_bond_angstrom": 2.036, "share_of_its_oxygens_on_Si": 0.24, "share_of_its_oxygens_on_Hf": 0.53}, "U": {"effective_coordination_number": 4.34, "oxygen_bond_angstrom": 2.008, "share_of_its_oxygens_on_Si": 0.26, "share_of_its_oxygens_on_Hf": 0.53}}, "Si_O_Si_bridges": 45, "oxygens_on_one_Si": 7, "O_O_bonds": 0}, "structure_from_the_learned_potentials": {"cell_angstrom": [10.5, 10.5, 29.0], "elements": "O O O O O Si O Si O O O O Si O Si O Si O Si O O O O Si O Si Si Si O Si O O O Si O Si Si O Si Si O O Si O O Si O Si O O O O O O O Si Si O O O O Si O O O O O O Si O O Si O Hf O O O O Hf Hf O O Hf O O Hf O O Hf O Hf O O O O O Hf O Hf O O O O O O O Hf O O O Hf Hf Hf O O Hf O Hf Hf O O O Hf Hf Hf O O O O O O Hf Hf Hf O O Hf O O O O O O Hf O O O Mg O Mg O O O O U O U O Mg U O Mg O O O O O U", "tags": "000101110101011001100000000101101110000000101101110011000101111110111101122221211211221121212222121122221221211221121212221111222112111211111212111111111111111111111111", "positions_angstrom": [[1.98, 3.914, 7.844], [7.871, 2.614, 7.962], [5.545, 5.747, 6.466], [4.439, 7.427, 9.606], [4.013, 0.08, 5.885], [1.791, 0.795, 12.275], [3.246, 4.961, 10.163], [0.466, 3.209, 13.82], [9.98, 6.447, 5.084], [7.461, 4.488, 12.72], [4.756, 4.007, 8.233], [5.931, 0.902, 11.207], [0.583, 4.335, 8.573], [3.858, 7.992, 12.201], [3.354, 8.021, 10.661], [0.914, 9.46, 8.823], [7.845, 2.907, 6.346], [1.476, 2.238, 13.029], [2.088, 10.454, 9.425], [8.814, 4.104, 5.825], [8.344, 1.584, 5.511], [6.611, 7.559, 8.143], [1.002, 4.284, 5.43], [5.262, 9.753, 6.502], [1.362, 9.98, 6.309], [8.335, 0.04, 6.033], [10.143, 5.045, 5.924], [9.051, 0.735, 11.653], [5.351, 8.254, 5.878], [5.858, 4.414, 12.329], [10.448, 0.292, 12.333], [2.798, 0.661, 8.137], [10.045, 4.075, 12.704], [6.48, 9.943, 11.622], [3.51, 0.923, 12.329], [9.176, 7.733, 5.722], [5.084, 4.227, 6.664], [10.095, 8.07, 7.019], [2.203, 3.553, 6.256], [0.196, 9.522, 7.374], [6.27, 3.27, 6.096], [4.989, 9.603, 8.089], [4.656, 1.799, 11.642], [9.394, 0.018, 7.288], [8.966, 1.121, 10.064], [4.486, 4.032, 9.802], [2.123, 1.965, 5.951], [1.952, 5.621, 10.822], [8.074, 9.985, 11.921], [5.72, 4.6, 10.716], [6.756, 10.362, 6.373], [8.835, 9.25, 5.104], [1.98, 7.207, 10.502], [10.453, 7.767, 12.83], [10.26, 2.956, 8.746], [2.582, 0.539, 6.538], [6.294, 7.138, 6.595], [3.167, 9.541, 10.195], [7.734, 7.048, 5.914], [5.248, 5.491, 13.326], [8.459, 3.65, 10.442], [8.631, 3.582, 12.057], [6.325, 8.966, 10.365], [1.972, 5.404, 12.406], [1.598, 0.931, 10.614], [10.331, 5.324, 7.526], [4.153, 2.524, 10.286], [0.689, 5.008, 10.026], [8.821, 2.544, 9.285], [5.181, 2.964, 12.666], [3.7, 4.014, 5.847], [5.59, 8.423, 9.053], [10.236, 7.567, 18.029], [1.677, 7.308, 22.388], [5.175, 0.625, 23.916], [10.427, 0.938, 22.09], [5.174, 3.432, 23.854], [6.858, 0.796, 19.346], [8.678, 2.058, 22.384], [7.473, 9.57, 20.027], [8.475, 2.029, 12.46], [1.675, 0.625, 23.911], [1.96, 10.266, 17.345], [4.206, 10.471, 19.034], [5.179, 8.685, 23.862], [5.178, 7.309, 22.393], [9.199, 5.588, 15.049], [0.57, 10.368, 15.91], [3.428, 9.974, 23.488], [7.662, 1.084, 16.862], [10.429, 9.976, 23.486], [1.912, 9.941, 13.275], [3.427, 0.94, 22.096], [8.678, 5.873, 23.914], [5.172, 5.872, 23.916], [6.931, 8.717, 21.911], [3.423, 8.7, 19.633], [10.427, 6.192, 22.094], [9.505, 1.229, 16.262], [8.693, 2.467, 20.217], [1.676, 5.872, 23.909], [3.427, 6.192, 22.094], [1.673, 3.432, 23.849], [6.926, 6.193, 22.101], [5.572, 10.138, 15.703], [3.42, 3.462, 21.899], [10.424, 4.721, 23.478], [5.055, 6.392, 17.552], [10.427, 8.712, 21.908], [0.291, 4.806, 19.34], [10.442, 2.83, 19.359], [3.423, 4.722, 23.48], [5.176, 2.058, 22.387], [3.409, 4.1, 18.73], [3.037, 9.598, 15.626], [6.928, 9.975, 23.492], [5.074, 2.308, 20.395], [1.676, 2.057, 22.38], [6.538, 6.792, 18.782], [1.68, 8.683, 23.857], [8.676, 3.434, 23.852], [10.422, 3.463, 21.895], [5.937, 0.342, 17.498], [4.866, 4.352, 17.33], [10.49, 8.524, 19.774], [1.794, 7.307, 20.227], [6.925, 3.466, 21.901], [6.927, 0.943, 22.102], [8.679, 8.684, 23.866], [2.853, 1.47, 17.388], [2.501, 7.01, 14.501], [6.925, 4.723, 23.485], [6.787, 2.839, 19.634], [3.459, 2.08, 19.181], [8.455, 7.569, 20.174], [8.682, 0.626, 23.913], [0.028, 9.464, 14.141], [1.691, 2.174, 20.169], [6.518, 4.716, 18.955], [5.416, 2.406, 17.872], [1.461, 5.792, 17.22], [3.436, 8.716, 21.906], [6.527, 4.482, 15.819], [8.678, 7.311, 22.394], [0.124, 7.774, 15.304], [5.124, 7.531, 20.172], [10.01, 2.499, 14.862], [2.092, 5.518, 19.232], [5.844, 9.546, 13.043], [3.24, 6.775, 16.474], [7.615, 7.709, 14.408], [2.96, 8.291, 17.771], [8.866, 10.337, 14.727], [6.672, 8.891, 18.324], [3.911, 8.889, 14.099], [1.532, 9.771, 19.31], [7.019, 6.116, 15.1], [1.25, 4.424, 14.605], [7.076, 9.679, 14.597], [9.977, 5.688, 17.436], [0.14, 1.43, 17.92], [3.384, 5.23, 13.975], [5.034, 7.524, 15.017], [9.294, 10.079, 19.745], [3.778, 4.844, 15.835], [9.458, 3.798, 17.462], [7.874, 6.432, 17.22], [0.494, 6.306, 13.987]]}, "structure_after_r2SCAN": {"cell_angstrom": [10.5, 10.5, 29.0], "elements": "O O O O O Si O Si O O O O Si O Si O Si O Si O O O O Si O Si Si Si O Si O O O Si O Si Si O Si Si O O Si O O Si O Si O O O O O O O Si Si O O O O Si O O O O O O Si O O Si O Hf O O O O Hf Hf O O Hf O O Hf O O Hf O Hf O O O O O Hf O Hf O O O O O O O Hf O O O Hf Hf Hf O O Hf O Hf Hf O O O Hf Hf Hf O O O O O O Hf Hf Hf O O Hf O O O O O O Hf O O O Mg O Mg O O O O U O U O Mg U O Mg O O O O O U", "tags": "000101110101011001100000000101101110000000101101110011000101111110111101122221211211221121212222121122221221211221121212221111222112111211111212111111111111111111111111", "positions_angstrom": [[1.98, 3.914, 7.844], [7.871, 2.614, 7.962], [5.545, 5.747, 6.466], [4.432, 7.415, 9.639], [4.013, 0.08, 5.885], [1.699, 0.787, 12.24], [3.19, 4.934, 10.142], [0.334, 3.15, 13.795], [9.98, 6.447, 5.084], [7.358, 4.421, 12.713], [4.756, 4.007, 8.233], [5.857, 0.872, 11.305], [0.583, 4.335, 8.573], [3.668, 8.06, 12.241], [3.316, 8.032, 10.652], [0.914, 9.46, 8.823], [7.845, 2.907, 6.346], [1.347, 2.204, 12.982], [2.079, 10.457, 9.411], [8.814, 4.104, 5.825], [8.344, 1.584, 5.511], [6.611, 7.559, 8.143], [1.002, 4.284, 5.43], [5.262, 9.753, 6.502], [1.362, 9.98, 6.309], [8.335, 0.04, 6.033], [10.143, 5.045, 5.924], [8.995, 0.713, 11.589], [5.351, 8.254, 5.878], [5.763, 4.401, 12.335], [10.405, 0.248, 12.246], [2.798, 0.661, 8.137], [9.938, 4.064, 12.702], [6.438, 9.906, 11.658], [3.43, 0.898, 12.357], [9.176, 7.733, 5.722], [5.084, 4.227, 6.664], [10.095, 8.07, 7.019], [2.203, 3.553, 6.256], [0.196, 9.522, 7.374], [6.27, 3.27, 6.096], [4.989, 9.603, 8.089], [4.581, 1.78, 11.665], [9.394, 0.018, 7.288], [8.947, 1.111, 10.014], [4.432, 4.008, 9.789], [2.123, 1.965, 5.951], [1.907, 5.643, 10.787], [8.041, 9.955, 11.831], [5.642, 4.584, 10.728], [6.756, 10.362, 6.373], [8.835, 9.25, 5.104], [1.954, 7.218, 10.416], [10.368, 7.673, 12.788], [10.26, 2.956, 8.746], [2.582, 0.539, 6.538], [6.294, 7.138, 6.595], [3.164, 9.555, 10.184], [7.734, 7.048, 5.914], [5.135, 5.487, 13.319], [8.399, 3.64, 10.415], [8.545, 3.56, 12.024], [6.259, 8.959, 10.385], [1.914, 5.452, 12.359], [1.582, 0.941, 10.586], [10.331, 5.324, 7.526], [4.116, 2.496, 10.29], [0.65, 5.02, 10.006], [8.817, 2.548, 9.272], [5.044, 2.974, 12.686], [3.7, 4.014, 5.847], [5.57, 8.412, 9.054], [10.04, 7.062, 18.038], [1.305, 6.959, 22.249], [4.802, 0.276, 23.777], [10.054, 0.59, 21.951], [4.802, 3.083, 23.715], [6.514, 0.559, 19.171], [8.306, 1.709, 22.244], [7.123, 9.356, 19.945], [8.43, 1.999, 12.411], [1.302, 0.276, 23.772], [1.675, 10.376, 17.245], [3.698, 10.102, 18.564], [4.806, 8.336, 23.723], [4.806, 6.96, 22.254], [8.99, 5.499, 15.088], [0.406, 10.476, 15.693], [3.056, 9.625, 23.348], [7.302, 0.489, 16.542], [10.056, 9.627, 23.347], [1.823, 9.957, 13.284], [3.054, 0.591, 21.957], [8.305, 5.524, 23.774], [4.8, 5.523, 23.777], [6.559, 8.368, 21.772], [3.038, 8.305, 19.482], [10.054, 5.843, 21.955], [9.195, 1.132, 16.189], [8.307, 2.124, 20.137], [1.303, 5.523, 23.77], [3.054, 5.843, 21.954], [1.301, 3.083, 23.71], [6.554, 5.844, 21.962], [5.059, 10.143, 15.478], [3.048, 3.113, 21.76], [10.052, 4.372, 23.339], [5.211, 6.22, 17.222], [10.054, 8.363, 21.769], [0.054, 4.396, 19.0], [10.034, 2.466, 19.232], [3.051, 4.373, 23.341], [4.803, 1.709, 22.248], [3.167, 4.061, 18.603], [2.689, 9.211, 15.76], [6.556, 9.626, 23.353], [4.754, 1.951, 20.236], [1.303, 1.708, 22.241], [6.325, 6.565, 18.864], [1.308, 8.334, 23.718], [8.303, 3.085, 23.713], [10.05, 3.114, 21.756], [5.528, 0.094, 17.408], [4.674, 4.185, 17.245], [10.173, 8.191, 19.601], [1.387, 7.037, 20.156], [6.553, 3.117, 21.762], [6.555, 0.594, 21.963], [8.306, 8.335, 23.726], [2.476, 1.625, 17.328], [2.328, 6.888, 14.508], [6.553, 4.374, 23.346], [6.47, 2.61, 19.533], [3.087, 2.146, 19.131], [8.016, 7.252, 20.004], [8.309, 0.277, 23.774], [-0.132, 9.44, 14.037], [1.334, 1.828, 20.02], [6.097, 4.504, 18.954], [5.176, 2.22, 17.717], [0.901, 5.303, 16.744], [3.063, 8.367, 21.767], [6.343, 4.304, 15.644], [8.306, 6.962, 22.254], [-0.022, 7.787, 15.239], [4.813, 7.213, 20.082], [9.852, 2.501, 14.869], [1.743, 5.569, 18.732], [5.83, 9.431, 13.08], [3.334, 6.77, 16.266], [7.303, 7.702, 14.986], [2.81, 7.2, 17.94], [8.708, 10.296, 14.515], [6.269, 8.668, 18.26], [3.794, 9.052, 14.134], [1.235, 9.347, 18.982], [6.695, 6.02, 15.183], [1.244, 4.325, 14.451], [6.914, 9.783, 14.77], [9.59, 5.218, 17.203], [-0.202, 0.991, 17.858], [3.215, 5.102, 13.881], [4.802, 7.543, 14.903], [8.932, 9.75, 19.614], [3.655, 4.819, 15.762], [8.859, 3.066, 17.499], [7.697, 5.954, 17.345], [0.397, 6.263, 14.017]]}, "run_times": ["melt and quench of 2 cells with the learned potential PET-MAD, 64 runs (168 atoms): 2,465 to 4,937 s each on 4 vCPUs (AMD EPYC, Intel Xeon).", "r²SCAN relaxation, 128 runs (168 atoms): 427 to 2,432 s each on 16 vCPUs (AMD EPYC, Intel Xeon).", "HSE06 single point, 4 runs (168 atoms): 837 to 1,033 s each on 16 vCPUs (AMD EPYC)."]}